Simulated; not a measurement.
{"formula": "Tl2BiP2S7", "space_group": "C2/c", "property": "relaxed structure and formation energy", "method": {"name": "r²SCAN+rVV10", "program": "dft", "known_error": "On compounds with a large volume per atom in our tests, it missed measured formation enthalpies by 0.06 eV per atom and volumes by 1.7% on average. Its competing phases and elements may have used any of our builds. Put on one zero, their energies agreed within 0.13 meV per atom in nine of ten, but about one magnetic run in fifty ended in another state."}, "notes": ["The values with spin–orbit coupling rest on a further run, with no atom moved. All the others leave it out. In our tests on four compounds of Pb, formation energies lay 0.12 eV per atom below measured enthalpies on average without the coupling, and 0.03 below with it.", "The hull is built from a list of measured and predicted phases of these elements, in the same method. Most of those were relaxed by a learned potential and then loosely by DFT, which in a few left the potential's cell as it was.", "Without spin–orbit coupling, which lowers free atoms of Tl, Pb, Bi and Po, the cohesive energy is too high.", "A label such as Tl1 counts that element's sites, in the structure's order.", "Our list of phases has no other structure of this formula, so none was compared.", "Without spin–orbit coupling, the gap in r²SCAN+rVV10 of a compound of Pb, Bi or Po can be far wider than the real one, as it is in PbTe and Bi₂Te₃.", "With spin–orbit coupling a gap in r²SCAN+rVV10 is usually too narrow, so it needn't be nearer the real one than the gap without."], "caution": "Some of these results are doubtful; see the notes after them.", "values": {"formation_energy_eV_per_atom": -0.469, "energy_above_hull_meV_per_atom": 0, "cohesive_energy_eV_per_atom": 3.46, "band_gap_eV": 2.29, "gap_is_direct": false, "least_direct_gap_eV": 2.4, "density_g_per_cm3": 4.93, "volume_Å3_per_atom": 25.35, "magnetic_order": "none", "formation_energy_with_spin_orbit_eV_per_atom": -0.412, "band_gap_with_spin_orbit_eV": 1.77, "least_direct_gap_with_spin_orbit_eV": 1.86, "dimensions_of_bonding": 3, "is_polar": false, "nearest_neighbours_Å": {"P–S": 1.98, "Bi–S": 2.77, "Tl–S": 3.09}, "neighbours": {"Tl1": "9 S at 3.20 to 3.54 Å [1 more S at 3.93 Å]", "Tl2": "6 S at 3.09 to 3.59 Å [2 more S at 3.71 to 3.74 Å]", "Bi": "7 S at 2.77 to 3.04 Å", "P1": "3 S (1 at 1.98, 1 at 2.04 and 1 at 2.05 Å) and 1 P at 2.22 Å", "P2": "4 S at 2.03 to 2.07 Å", "S1": "1 P at 1.98 Å and 3 Tl (1 at 3.09, 1 at 3.30 and 1 at 3.42 Å)", "S2, S4 and S5": "1 P at 2.03 to 2.05 Å, 1 Bi at 2.77 to 3.00 Å and 2 Tl at 3.17 to 3.54 Å", "S3": "1 P at 2.04 Å, 1 Bi at 2.95 Å and 3 Tl (1 at 3.15, 1 at 3.34 and 1 at 3.45 Å)", "S6": "1 P at 2.07 Å, 2 Bi at 2.92 and 3.04 Å and 1 Tl at 3.33 Å", "S7": "1 P at 2.06 Å, 1 Bi at 2.77 Å (P–S–Bi 91°) and 2 Tl at 3.48 and 3.59 Å"}, "shortest_distances_of_other_pairs_Å": {"Bi–P": 3.39, "Tl–P": 3.53}, "lowest_mixture_of_other_formulas": [{"formula": "Tl3BiP2S8", "space_group": "P2_12_12_1", "share_of_atoms": 0.583, "formation_energy_eV_per_atom": -0.48, "structure_is_by_analogy": true}, {"formula": "TlBiP2S6", "space_group": "P2_1", "share_of_atoms": 0.417, "formation_energy_eV_per_atom": -0.439, "structure_is_from": "the Materials Project"}], "energy_above_that_mixture_meV_per_atom": -6}, "measured": ["Measured at 175 K: a = 22.964 Å, b = 6.694 Å, c = 18.472 Å and β = 121.20° (McGuire et al., Chemistry of Materials, 2005; COD 4000519). The relaxed volume is 0.2% larger. In the measured cell, the relaxed fractional coordinates put every atom within 0.07 Å of its measured place.", "Measured: volume 25.30 Å³/atom (175 K, diffraction)."], "structure": {"cell": {"a": 23.042, "b": 6.69, "c": 18.422, "beta": 121.01}, "sites": [["Tl", "8f", 0.0095, 0.0288, 0.3831], ["Tl", "8f", 0.1799, 0.4966, 0.5258], ["Bi", "8f", 0.1616, 0.4525, 0.7452], ["P", "8f", 0.049, 0.4773, 0.811], ["P", "8f", 0.163, 0.0065, 0.1351], ["S", "8f", 0.0256, 0.48, 0.9006], ["S", "8f", 0.098, 0.2237, 0.8095], ["S", "8f", 0.0986, 0.2301, 0.5842], ["S", "8f", 0.1013, 0.2804, 0.308], ["S", "8f", 0.1051, 0.257, 0.1005], ["S", "8f", 0.218, 0.032, 0.765], ["S", "8f", 0.2288, 0.0124, 0.0911]], "relaxed_in": "r²SCAN+rVV10", "before_relaxation": {"source": "a measured one from the Crystallography Open Database", "space_group": "C2/c", "cell": {"a": 22.964, "b": 6.694, "c": 18.472, "beta": 121.2}, "sites": [["Tl", "8f", 0.011, 0.0234, 0.3864], ["Tl", "8f", 0.1819, 0.4988, 0.5269], ["Bi", "8f", 0.1605, 0.4558, 0.7454], ["P", "8f", 0.0488, 0.4824, 0.8112], ["P", "8f", 0.1624, 0.0021, 0.1348], ["S", "8f", 0.0242, 0.4837, 0.8996], ["S", "8f", 0.0985, 0.2295, 0.8104], ["S", "8f", 0.0986, 0.2356, 0.5827], ["S", "8f", 0.1015, 0.2754, 0.3088], ["S", "8f", 0.1048, 0.252, 0.0982], ["S", "8f", 0.2168, 0.0349, 0.7642], ["S", "8f", 0.2305, 0.0085, 0.0931]]}}, "notes_on_the_results": {"notes": ["DFT reaches this structure both by itself and after a learned potential has taken the relaxation's first steps. No distortion of lower symmetry was looked for, except any that an order of spins or orbitals brings, so the crystal may be unstable against one.", "Its formula gives only the ratio of its atoms. Judged by their distances, some form P2S6 groups.", "Through its 9 S, Tl1 shares a face with 1 Tl, edges with 2 Tl, 2 Bi and 3 P, and corners with 5 Tl, 3 Bi and 3 P. Through its 6 S, Tl2 shares a face with 1 Bi, edges with 1 Tl, 1 Bi and 2 P, and corners with 5 Tl (Tl–S–Tl 99 to 171°), 1 Bi and 2 P. Through its 7 S, Bi shares a face with 1 Tl, edges with 3 Tl and 3 P, and corners with 4 Tl, 2 Bi and 1 P. Through its 3 S, P1 shares edges with 2 Tl and 1 Bi, and corners with 3 Tl. Through its 4 S, P2 shares edges with 3 Tl and 2 Bi, and corners with 2 Tl and 1 Bi.", "The formation energy is relative to hcp Tl, rhombohedral Bi, black P (measured enthalpies usually start from red P or else from white P, which lies higher) and orthorhombic S₈.", "The relaxed crystal is itself among the listed phases, one from the Materials Project, and the Materials Project or the COD lists a sample in its space group.", "No moments survive from a start with parallel spins.", "The band gap is indirect, from a point near k = (0, 0.33, 0) to a point near k = (0.31, 0, −0.38). The least direct gap lies at a point near k = (0.41, 0, −0.46). Here k is in the reciprocal axes of the conventional cell.", "Its band edges weren't searched for again with spin–orbit coupling, so its gap with that may be too wide."]}, "run_times": {"relaxation_and_ground_state": ["The learned potential PET-MAD, first guess at the structure, which DFT may not use (48 atoms): 35 s on 4 vCPUs (AMD EPYC).", "r²SCAN+rVV10 single point, 3 runs (48 atoms): from 11 s (9 k-points) to 18 s (10 k-points, spin-polarised) on 16 vCPUs (AMD EPYC), summing to 46 s.", "r²SCAN+rVV10 relaxation, 4 runs (48 atoms): from 17 s (9 k-points, 6 steps) to 35 s (10 k-points, 10 steps) on 16 vCPUs (AMD EPYC), summing to 92 s.", "r²SCAN+rVV10 single point with band energies, 3 runs (48 atoms, 10 k-points): from 15 s (bands at 11 k-points) to 61 s (bands at 43 k-points) on 16 vCPUs, summing to 1.7 min.", "r²SCAN+rVV10+SOC single point with band energies (48 atoms, 9 k-points, bands at 13 k-points): 51 s on 16 vCPUs (AMD EPYC).", "Together these used 80 vCPU-minutes."]}}